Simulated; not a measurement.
{"formula": "W2C", "space_group": "Pbcn", "property": "dilute substitutional solute", "of": {"solute": "Cu"}, "method": {"name": "r²SCAN supercell, relaxed in a fixed cell and corrected for its strain", "program": "dft", "known_error": "In pure non-magnetic metals, plain r²SCAN missed 22 measured heats of solution by 0.13 eV on average and up to 0.5, 32 changes of volume by 0.6 Å³ and up to 3.8, with transition metals' the worst, and 18 bindings with a vacancy by 0.07 eV and up to 0.2, and all three heats at saturation were 0.3 to 0.7 eV too high; no compound was checked."}, "notes": ["One atom of Cu took the place of one of W or C in a supercell of 48 atoms that repeats every 9.3 Å, and the atoms were relaxed in the fixed cell. Each of two unlike sites was calculated.", "No site between the atoms was calculated. Each relaxation kept its starting symmetry, so a lower form with less would have been missed. Zero-point motion and the entropy of vibrations are left out.", "The values leave out spin–orbit coupling."], "structure": {"cell": {"a": 4.716, "b": 6.079, "c": 5.207}, "sites": [["W", "8d", 0.244, 0.1232, 0.0811], ["C", "4c", 0, 0.3788, 0.25]], "relaxed_in": "r²SCAN", "starting_structure": "a calculated one from the Materials Project"}, "values": {"replaces": "W", "heat_of_solution_from_its_element_eV": 1.35, "chemical_potential_of_the_replaced_atom_for_that_heat_from_its_element_eV": 0.0, "heat_of_solution_at_saturation_eV": 1.35, "change_of_volume_Å3_per_solute_atom": -1.4}, "ground_state": {"method": "r²SCAN", "program": "dft", "energy_above_hull_meV_per_atom": 110, "magnetic_order": "none"}, "notes_on_the_results": {"notes": ["Its heat of solution on W is 1.35 eV, counted from fcc Cu (space group Fm-3m). That is for the growth of the host that favours the solute most, with a chemical potential, counted from the element at 0 K, of 0.00 eV for W, in equilibrium with solid WC from the Materials Project. It would be 4.16 eV on C, in the growth that favours each. None of the compounds of Cu that were calculated would form first in that growth, so the heat at saturation is the same. The higher that is, the less dissolves. The host lies 110 meV per atom above its competing phases, which set the chemical potentials. Its own atoms' are on average that much higher, and one element's may be several times that, which would shift the heats.", "Relaxing moves the nearest atoms: 3 C by 0.04 Å inwards on average. By the cell's stress and the host's bulk modulus, each atom of Cu would shrink the crystal by 1.4 Å³, or 12% of a mean atom's volume. The Cu has next to no moment."]}, "run_times": {"this_property": ["Choice of a supercell: 2 s on 16 vCPUs (AMD EPYC).", "r²SCAN single point, 7 runs: from 10 s (12 atoms, 1,024 k-points) to 3.9 min (48 atoms, 256 k-points) on 16 vCPUs (AMD EPYC), summing to 9.3 min.", "r²SCAN relaxation in a fixed cell, 4 runs (48 atoms, 3×3×3 k-mesh): from 41 s (5 steps) to 67 s (6 steps) on 16 vCPUs (AMD EPYC), summing to 3.3 min.", "Together these used 3.4 vCPU-hours.", "Its runs, timed or not, include those on the perfect crystal, but not any shared ones behind its elements' energies and its competing phases."]}}